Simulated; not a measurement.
{"formula": "SrFeP2O7", "space_group": "P2_1/c", "property": "electric field gradients and quadrupole couplings", "method": {"name": "r²SCAN+U (U = 2.5 eV on Fe)", "program": "dft", "known_error": "In our tests on 74 crystals, none a known magnet or with a U, 83 quadrupole couplings lay typically 10% from the measured ones, but small ones can be far off, and in four salts with nearly degenerate d orbitals Fe's Mössbauer splittings were mostly 1.6 to 3 times too large."}, "notes": ["The gradients are for atoms at rest. Vzz is the tensor's principal value of largest size. A coupling is the size of eQVzz/h, for the isotope's tabulated quadrupole moment Q (Stone, IAEA, INDC(NDS)-0833, 2021). A site's number counts its element's sites in the structure's order.", "The gradients are those of the magnetic state, whose order, uneven filling of the orbitals or slight distortion can give a site a gradient or an asymmetry that the structure's symmetry forbids. Where it makes a site's atoms differ, the largest is given. An NQR line leaves out the hyperfine field of that order, which would split it.", "The remaining notes are on the crystal's structure and ground state.", "In our tests on oxides, the gap in r²SCAN with a U missed measured ones by 0.5 eV on average, and was about as often too wide as too narrow.", "r²SCAN+U can choose the wrong magnetic order, or give one to a crystal that really has none."], "caution": "Some of these results are doubtful; see the notes after them.", "values": {"sites": {"Sr": {"Vzz_1e21_V_per_m2": 2.8, "asymmetry": 0.85, "isotope": "87Sr", "quadrupole_coupling_size_MHz": 20.7, "highest_NQR_line_MHz": 3.23}, "Fe": {"Vzz_1e21_V_per_m2": 12.9, "asymmetry": 0.65}, "P1": {"Vzz_1e21_V_per_m2": 5.04, "asymmetry": 0.38}, "P2": {"Vzz_1e21_V_per_m2": 4.95, "asymmetry": 0.33}, "O1": {"Vzz_1e21_V_per_m2": 8.91, "asymmetry": 0.44, "Vzz_axis": "towards a neighbouring P", "isotope": "17O", "quadrupole_coupling_size_MHz": 5.52, "highest_NQR_line_MHz": 1.6}, "O2": {"Vzz_1e21_V_per_m2": 8.16, "asymmetry": 0.29, "Vzz_axis": "towards a neighbouring P", "isotope": "17O", "quadrupole_coupling_size_MHz": 5.05, "highest_NQR_line_MHz": 1.49}, "O3": {"Vzz_1e21_V_per_m2": 7.84, "asymmetry": 0.25, "Vzz_axis": "towards a neighbouring P", "isotope": "17O", "quadrupole_coupling_size_MHz": 4.85, "highest_NQR_line_MHz": 1.44}, "O4": {"Vzz_1e21_V_per_m2": 7.78, "asymmetry": 0.12, "Vzz_axis": "towards a neighbouring P", "isotope": "17O", "quadrupole_coupling_size_MHz": 4.81, "highest_NQR_line_MHz": 1.44}, "O5": {"Vzz_1e21_V_per_m2": 12.8, "asymmetry": 0.54, "Vzz_axis": "at 26° to its shortest bond (to P)", "isotope": "17O", "quadrupole_coupling_size_MHz": 7.94, "highest_NQR_line_MHz": 2.27}, "O6": {"Vzz_1e21_V_per_m2": 9.05, "asymmetry": 0.33, "Vzz_axis": "towards a neighbouring P", "isotope": "17O", "quadrupole_coupling_size_MHz": 5.6, "highest_NQR_line_MHz": 1.65}, "O7": {"Vzz_1e21_V_per_m2": 8.68, "asymmetry": 0.39, "Vzz_axis": "towards a neighbouring P", "isotope": "17O", "quadrupole_coupling_size_MHz": 5.38, "highest_NQR_line_MHz": 1.57}}}, "structure": {"cell": {"a": 5.378, "b": 8.264, "c": 13.79, "beta": 112.6}, "sites": [["Sr", "4e", 0.0644, 0.161, 0.2782], ["Fe", "4e", 0.4262, 0.1498, 0.6055], ["P", "4e", 0.2056, 0.6995, 0.0188], ["P", "4e", 0.4129, 0.5366, 0.6644], ["O", "4e", 0.0615, 0.1687, 0.4703], ["O", "4e", 0.1985, 0.6839, 0.9078], ["O", "4e", 0.2819, 0.6197, 0.7318], ["O", "4e", 0.2857, 0.0602, 0.7943], ["O", "4e", 0.2865, 0.6144, 0.5489], ["O", "4e", 0.3266, 0.1397, 0.151], ["O", "4e", 0.4322, 0.5976, 0.0977]], "relaxed_in": "r²SCAN+U (U = 2.5 eV on Fe)", "starting_structure": "a measured one from the Crystallography Open Database"}, "ground_state": {"method": "r²SCAN+U", "program": "dft", "energy_above_hull_meV_per_atom": 0, "magnetic_order": "antiferromagnetic"}, "notes_on_the_results": {"notes": ["By Löwdin's projections, O1's p orbital along the axis of Vzz holds 1.57 electrons, and the two across it 1.78 each on average; O5's p orbital along the axis of Vzz holds 1.48 electrons, and the two across it 1.80 each on average; O6's p orbital along the axis of Vzz holds 1.58 electrons, and the two across it 1.79 each on average. These counts move charge from anions to cations, so they compare only between sites with like neighbours, and to about 0.03 electron. In our tests such counts followed large changes of a gradient, but not always those of about 10%.", "Where the asymmetry is near 1, Vzz's sign and axis say little.", "The remaining notes are on the crystal's structure and ground state.", "The electrons with a U may settle in several states, and this is the lowest that a search found in this cell."]}, "run_times": {"this_property": ["r²SCAN+U single point with electric field gradients (44 atoms, 72 k-points, spin-polarised): 2.1 min on 16 vCPUs (AMD EPYC).", "r²SCAN+U single point (44 atoms, 72 k-points, spin-polarised): 1.9 min on 16 vCPUs (AMD EPYC).", "Together these used 65 vCPU-minutes."]}}